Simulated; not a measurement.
{"formula": "HfZrO4", "space_group": "P2_1", "property": "point defect", "of": {"defect": "Zn on Zr's site"}, "method": {"name": "HSE06 supercell at one k-point, with the atoms relaxed from where r²SCAN left them after a search in PBEsol, and corrected for its size, with r²SCAN's changes of energy in a larger supercell of 192 atoms", "program": "VASP 6.6.1, with our DFT code for the band gap and the permittivities, and pydefect 0.10.1 for the correction", "known_error": "This sort of defect wasn't checked systematically, but donors' levels deeper than 0.1 eV were 0.3 eV from measured ones on average, and anion vacancies' 0.5 eV; those tests had no larger supercell and no relaxation in the hybrid. This method failed a later check on impurities of many sorts, though it would have passed without the cases in Ge. It missed 11 of 52 measured levels, and we allowed at most a fifth. With each missed one put at a band edge, it was off by 17% of the gap on average, and a guess of mid-gap by 24%. That leaves out 54 more, which it hadn't settled or hadn't been run for. Of the 33 in hosts other than Ge it missed 2, and was off by 9%, against that guess's 24%."}, "notes": ["Charges from +2 to −2 were calculated, in a supercell of 96 atoms whose images lie 10.5 Å apart. There, at one mean-value k-point, away from Γ, VASP relaxed 52 defect structures with PBEsol, and then, with r²SCAN, the best at each charge that the defect held. A relaxation stops, often at its first step in the second functional, once it is predicted to gain under 4 meV more in the first or 8 meV in the second, and that gain is counted. One that runs out of steps may have up to 50 meV left. The size correction (after Kumagai and Oba) uses a static permittivity of 20 to 26 by axis.", "The remaining notes are on the crystal's structure and ground state.", "The gap in r²SCAN is typically 20 to 30% too narrow, by our tests."], "caution": "Some of these results are doubtful; see the notes after them.", "structure": {"cell": {"a": 5.051, "b": 5.078, "c": 5.267, "beta": 90.03}, "sites": [["Hf", "2a", 0.2324, 0, 0.032], ["Zr", "2a", 0.2341, 0.5011, 0.4687], ["O", "2a", 0.0367, 0.2498, 0.7327], ["O", "2a", 0.0386, 0.7501, 0.7709], ["O", "2a", 0.428, 0.1387, 0.3662], ["O", "2a", 0.4338, 0.6433, 0.133]], "relaxed_in": "r²SCAN", "starting_structure": "an ordered model of a disordered alloy, made by putting other elements into a structure from the Materials Project or the Crystallography Open Database and relaxing it with the learned potential PET-OMat"}, "values": {"stable_charges": null, "transition_levels": null}, "ground_state": {"method": "r²SCAN", "program": "our DFT code", "energy_above_hull_meV_per_atom": 19, "magnetic_order": "none"}, "notes_on_the_results": {"notes": ["VASP then relaxed the perfect cell and six of the defect's structures in HSE06, on the same lattice. The perfect cell's atoms moved by up to 0.03 Å, which gained 0.05 eV, and the defect's structures were given the same moves beforehand. The valence-band top is the perfect cell's highest level, moved by r²SCAN's step from its k-point to the true top. The gap of 5.74 eV is HSE06's by our DFT code on r²SCAN's structure, plus the 0.03 eV by which relaxing widened it at the cell's k-point. These values leave out spin–orbit coupling, which narrows the ground state's gap by 0.03 eV.", "With r²SCAN, VASP also relaxed the states that are stable or nearly so in a larger supercell, of 192 atoms whose images lie 14.3 Å apart, and corrected them likewise. That changed their energies by +0.04 eV at +2, +0.01 eV at +1, −0.01 eV at 0, +0.03 eV at −1 and +0.01 eV at −2. HSE06 wasn't run in that cell, and its energies at those charges are given the same changes.", "Its levels in HSE06 aren't settled, since not every run finished soundly.", "Counting from the valence-band top, the study from r²SCAN's energies, in HSE06's gap of 5.71 eV on r²SCAN's structure, has (+2/+1) at 0.29 eV; (+1/0) at 0.47 eV; (0/−2) at 1.25 eV. Not all of that study's levels are settled.", "These further numbers aren't settled. By HSE06's own states, at +1, 0, −1 and −2, (+1/0) lies 0.32 eV above the valence-band top, the metastable (−1/−2) lies 1.00 eV above the valence-band top and (0/−2) lies 1.38 eV above the valence-band top.", "This defect has settled charges or levels only in r²SCAN, so no other functional confirms them."]}, "run_times": {"this_property": ["Our DFT code, r²SCAN single point (12 atoms, 90 k-points): 17 s on 4 vCPUs (Intel Xeon Platinum 8488C).", "Our DFT code, HSE06 single point with band energies (12 atoms, 36 k-points, bands at 9 k-points): 2.0 min on 16 vCPUs (AMD EPYC).", "Our DFT code, r²SCAN single point with band energies (12 atoms, 128 k-points, bands at 4 k-points): 21 s on 4 vCPUs (Intel Xeon).", "Our DFT code, r²SCAN DFPT Γ-point phonons, permittivity and Born charges with their ground state (12 atoms, 90 k-points, further k-points of its own for the field's response): 1.8 min on 4 vCPUs (Intel Xeon 6975P-C).", "pydefect, finite-size charge corrections, 53 runs: 2 to 5 s each on 4 vCPUs, summing to 2.2 min.", "Its runs, timed or not, include those on the perfect crystal, and the semilocal search for the defect's structures."]}}